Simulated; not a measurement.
{"formula": "ScNiSn", "space_group": "Pnma", "property": "optical response and colour of a metal", "method": {"name": "r²SCAN", "program": "dft", "known_error": "In our tests on 21 metals, its reflectance near 633 nm missed the measured one by 4 percentage points in the median, but by 19 to 28 in copper, TiN and AuAl₂, and in an earlier test by 38 in VN."}, "notes": ["The spectrum is that of independent particles, without local fields or spin–orbit coupling. The free electrons' damping isn't calculated, but taken as 0.1 eV. The transitions between bands are smeared by 0.1 eV, and their lifetimes, which would smooth peaks and dips, are left out.", "A reflectance is a flat surface's at normal incidence, and the colour is that of its mirror reflection in daylight. They and ε are means over polarisations. The film is free-standing and has that mean ε, and the sunlight is AM1.5G. The sphere is far smaller than the wavelength, and a value for a range is a mean over photon energy. The dip is the lowest clear local minimum from 390 to 750 nm, and its place is only rough.", "The lowest plasmon is taken as the first energy at which ε₁ rises through zero with an ε₂ under 2, or under 5 if that zero is sharp. The strongest peak of energy loss can lie far higher. Over 8 eV ε₁ often grazes zero, so the plasmon can be many eV wide, and another zero could have counted. Its energy hasn't been tested against measurement."], "structure": {"cell": {"a": 6.672, "b": 4.348, "c": 7.44}, "sites": [["Sc", "4c", 0.0118, 0.25, 0.2091], ["Ni", "4c", 0.2968, 0.25, 0.9187], ["Sn", "4c", 0.1991, 0.25, 0.589]], "relaxed_in": "r²SCAN", "starting_structure": "a measured one from the Crystallography Open Database"}, "values": {"unscreened_plasma_energy_of_free_electrons_eV": 3.62, "least_unscreened_plasma_energy_over_polarisations_eV": 3.12, "polarisation_of_plasmon_and_onset": "along b", "lowest_plasmon_eV": 15.44, "interband_onset_eV": null, "reflectance_percent": {"450 nm": 44, "550 nm": 46, "633 nm": 47, "650 nm": 47}, "permittivity_at_633_nm": {"ε1": 3.7, "ε2": 16}, "dip_in_reflectance": {"wavelength_nm": 400, "reflectance_percent": 40}, "interband_ε2": {"0.5 eV": 31, "0.75 eV": 21, "1 eV": 23, "1.25 eV": 20, "1.5 eV": 14, "2 eV": 16, "3 eV": 12, "5 eV": 8.6}, "colour_CIELAB": {"L*": 74, "a*": -1, "b*": 2, "C*": 2}, "sunlight_absorbed_by_an_opaque_piece_percent": 49, "daylight_through_a_10_nm_film_percent": 29, "width_of_hyperbolic_range_eV": 0.0, "absorption_of_a_small_sphere_in_water_um2_per_um3": {"400 to 700 nm": 16, "700 to 1350 nm": 6.7}, "mean_interband_ε2_from_800_to_2500_nm": 21}, "ground_state": {"method": "r²SCAN", "program": "dft", "energy_above_hull_meV_per_atom": 0, "magnetic_order": "none"}, "notes_on_the_results": {"notes": ["The free electrons' plasma energy is 3.62 eV (3.5 along a, 4.2 along b and 3.1 along c). The plasmon is given for light polarised along b, where the crystal conducts best. That polarisation's ε₁ first rises through zero at 1.13 eV, but with an ε₂ of 10 that is too damped to count as a plasmon. The lowest zero that is sharp, or has little loss, is the plasmon at 15.44 eV.", "Up to 8 eV, the mean ε₂ of the transitions between bands has a local peak of 8.6 at 6.1 eV. For light polarised along b, the ε₂ of the transitions between bands is already over 1 at 0.3 eV, the lowest energy that is looked at, so no onset is given. A clear window, in which it stays under 1 just above the plasmon, is looked for only where the plasmon lies under 5 eV.", "At 633 nm, depending on the polarisation, it reflects 45% along a, 43% along b and 53% along c, a contrast of 10 points.", "The absorption of a small sphere of it in water has no strong, clear peak between 0.5 and 5 eV, but rises to 60 μm² per μm³ by 5 eV. The sphere's plasmon needs ε₁ near −3.5 and a small ε₂.", "From 0.61 eV to 1.87 eV, ε₁ is negative for one polarisation and positive for another, and that is the widest of several such stretches. But to count as hyperbolic it has to be larger in size than ε₂ in both, and no such range is 0.05 eV wide. Within that stretch it comes nearest at 0.74 eV, where ε is 18 + 31i along a, −22 + 18i along b and −14 + 22i along c."]}, "run_times": {"this_property": ["r²SCAN single point with independent-particle optics (12 atoms, 280 k-points, 104 empty bands): 54 min on 4 vCPUs (AMD EPYC)."]}}